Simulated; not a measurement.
{"title": "SiH₃CH₃(g) → SiH₂CH₃* + H*, at the two atoms of one dimer (bare Si and bare Ga) on Si(001)-2×1", "sort": "dissociative adsorption", "process": "epitaxy on Si from the vapour, or its doping, pretreatment or contamination", "equation": "SiH₃CH₃(g) → SiH₂CH₃* + H*", "surface": "Si(001)-2×1: rows of dimers, eight to a cell. It is clean. The site is the two atoms of one dimer (Si and Ga), which are bare. In the equation, * marks a group on the surface.", "molecules": ["methylsilane"], "series": [{"series": "dissociative adsorption, as the site's atoms change (reaction: SiH₃CH₃(g) → SiH₂CH₃* + H*; crystal: Si; face: (001)-2×1; cover of the other sites: none; site: the two atoms of one dimer)", "what_changes": "the site's atoms", "here": "at the two atoms of one dimer (bare Si and bare Ga)"}, {"series": "dissociative adsorption, as the reaction changes (crystal: Si; face: (001)-2×1; cover of the other sites: none; at the two atoms of one dimer (bare Si and bare Ga))", "what_changes": "the reaction", "here": "SiH₃CH₃(g) → SiH₂CH₃* + H*"}], "method": {"slab": "The slab has 7 atomic layers, and was built at the bulk's r²SCAN+rVV10 lattice constants. Its lowest two layers are held, as is the underside's ending of H. The top's reconstruction and cover were chosen, and weren't tested against others. For this record DFT relaxed all but the 64 held atoms of the slab's 144 (GaSi₁₁₁H₃₂), in a periodic cell of 15.37 by 15.37 Å at 90° (2.36 nm²) that is 27.5 Å high.", "dft": "Plane-wave PAW DFT in our DFT code, with a cutoff of 510 eV (around which the plane waves fade out), the single k-point (0.25, 0.25), Gaussian smearing of 0.02 eV and a dipole correction. Each gas is one molecule in a box, at the same cutoff. Structures were converged on r²SCAN+rVV10's own forces, to 0.03 eV/Å unless a doubt says otherwise, by our optimiser, in which a learned potential only chooses the next point. Each energy is then a single point with a search for lower electronic states, magnetic ones included. The values in HSE06-D3(BJ), rev-vdW-DF2 and RPBE are such single points on r²SCAN+rVV10's structures, and not those methods' own minima or saddles. RPBE has no dispersion term, so can put a state that dispersion binds, as it does a large adsorbed molecule, far too high.", "search": "Paths were searched with the potential PET-MAD (PET-MAD-S 1.6, learned from r²SCAN without spin), with D3(BJ) added. From 2 choices of reacting atoms it relaxed 428 poses with the bonds half made, tried to climb from 68 of them to saddles, and drove the bonds from 30 other starts, and found 47 paths, repeats included. The choices were of these sorts: SiH₂CH₃ goes to the Si atom and H to the Ga atom; SiH₂CH₃ goes to the Ga atom and H to the Si atom. Some of those tries were on this slab with its other bare atoms of group IV capped by H, since the potential can let them catch the fragments. A saddle from there was only a first guess on the bare slab. 7 of the lowest paths were then tried in DFT. The record gives one that runs downhill from the gas if there is one, and otherwise the lowest, preferring those without side reactions. Each saddle has a negative curvature in DFT, and was followed down on both sides. A lower path, or another reaction altogether, may exist. Any barrier between the gas and the path's start wasn't searched for in DFT.", "zero_point_terms": "They are harmonic, from the vibrations of 14 atoms at and around the reacting bonds, with all the others held. Each is for r²SCAN+rVV10's own states, and needn't suit a method whose value is between others.", "warnings": "The optimiser's points go through the program's interface for dynamics, which can warn of a trajectory's energy whenever the search jumps to an unrelated structure. A real change of electronic state at a given structure shows against its single point, and is then listed as a doubt."}, "known_errors": ["This sort of step missed our check against measurements. Against 3 measured activation energies of hydrides' and HCl's sticking on Si(001) and Ge(001), with zero-point terms added and the lowest of our mechanisms for each, r²SCAN+rVV10 was off by 0.33 eV on average (98% of their mean size), and too low in each. On the same structures the error was 0.26 eV (77%) in HSE06-D3(BJ), 0.21 eV (62%) in rev-vdW-DF2, 0.19 eV (57%) in RPBE. An apparent activation energy of sticking is only a rough measure of the saddle's energy from the gas.", "In 94 random steps of this kind, a second search with two to four times the tries found a path more than 0.1 eV lower, or one with no barrier, in 6, where barriers averaged 1.0 eV. Six slower ones hadn't ended, and neither search can find a mechanism that wasn't among its routes.", "On our structures, mostly of non-metals, VASP's single points repeated 133 of r²SCAN+rVV10's barriers to 0.008 eV on average (1% of their mean size), and 159 reaction energies to 0.012 eV (1%). A finer k-mesh moved such values by under 0.01 eV on average (under 1%), and by 0.17 eV at most.", "Energies are electronic ones, extrapolated to no smearing, with no zero-point, thermal or entropy terms and no spin–orbit coupling. They hold for this slab and coverage, and the slab's size wasn't varied for this case."], "doubts": ["Some of these results are doubtful; see the notes after them."], "reacting_bonds": {"site_and_mechanism": "SiH₂CH₃ goes to the Si atom and H to the Ga atom", "bonds_to_form": ["Si145–Si11", "H150–Ga12"], "bonds_to_break": ["Si145–H150"]}, "outcome": "One saddle was found on the path.", "values": [{"quantity": "barrier", "definition": "The energy of the saddle less that of the adsorbed complex. The path itself starts 0.06 eV above the latter, and no barrier between those two was calculated.", "eV": {"r²SCAN+rVV10": 0.68, "HSE06-D3(BJ)": 0.76, "rev-vdW-DF2": 0.72, "RPBE": 0.66}, "agreement": "The slab's 3 methods with dispersion span 0.08 eV, or 12% of r²SCAN+rVV10's value.", "zero_point_term_to_add_eV": {"r²SCAN+rVV10": -0.05}}, {"quantity": "saddle's energy from the gas", "definition": "The energy of the saddle less that of the reactants apart. It's negative where the saddle lies below the gas's level.", "eV": {"r²SCAN+rVV10": 0.14, "HSE06-D3(BJ)": 0.08, "rev-vdW-DF2": 0.24, "RPBE": 0.72}, "agreement": "The slab's 3 methods with dispersion agree on the sign, and span 0.16 eV, or 114% of r²SCAN+rVV10's value. RPBE, without dispersion, has the same sign as r²SCAN+rVV10.", "zero_point_term_to_add_eV": {"r²SCAN+rVV10": -0.02}}, {"quantity": "reverse barrier", "definition": "The energy of the saddle less that of the path's end.", "eV": {"r²SCAN+rVV10": 1.5, "HSE06-D3(BJ)": 1.55, "rev-vdW-DF2": 1.47, "RPBE": 1.5}, "agreement": "The slab's 3 methods with dispersion span 0.08 eV, or 5% of r²SCAN+rVV10's value.", "zero_point_term_to_add_eV": {"r²SCAN+rVV10": -0.03}}, {"quantity": "largest rise", "definition": "Each method's own largest rise from one state to a later one, between the reactants and the products, among the states that it calculated. In r²SCAN+rVV10 it's from the adsorbed complex to the saddle.", "eV": {"r²SCAN+rVV10": 0.68, "HSE06-D3(BJ)": 0.76, "rev-vdW-DF2": 0.72, "RPBE": 0.72}, "agreement": "The slab's 3 methods with dispersion span 0.08 eV, or 12% of r²SCAN+rVV10's value.", "zero_point_term_to_add_eV": {"r²SCAN+rVV10": -0.05}}, {"quantity": "adsorption energy", "definition": "The energy of the adsorbed complex less that of the reactants apart. It's negative where the gas binds, before it reacts. Only places near the reacting sites were searched.", "eV": {"r²SCAN+rVV10": -0.54, "HSE06-D3(BJ)": -0.68, "rev-vdW-DF2": -0.48, "RPBE": 0.06}, "agreement": "The slab's 3 methods with dispersion agree on the sign, and span 0.20 eV, or 37% of r²SCAN+rVV10's value. RPBE, without dispersion, has the opposite sign to r²SCAN+rVV10.", "zero_point_term_to_add_eV": {"r²SCAN+rVV10": 0.03}}, {"quantity": "reaction energy", "definition": "The energy of the path's end less that of the reactants apart. It's negative where the step releases energy. The product is the minimum in which this path ends, and may not be the lowest.", "eV": {"r²SCAN+rVV10": -1.36, "HSE06-D3(BJ)": -1.46, "rev-vdW-DF2": -1.23, "RPBE": -0.78}, "agreement": "The slab's 3 methods with dispersion agree on the sign, and span 0.23 eV, or 17% of r²SCAN+rVV10's value. RPBE, without dispersion, has the same sign as r²SCAN+rVV10.", "zero_point_term_to_add_eV": {"r²SCAN+rVV10": 0.0}}, {"quantity": "reaction energy to the lowest product found", "definition": "The same equation's energy, to the lowest product of a separate search over sites and conformers, which a learned potential proposed and DFT relaxed. No path to that product was calculated. This case's series take this value. Its route or site, before it relaxed: SiH₂CH₃ goes to the Ga atom and H to the Si atom. In it Si11 is bonded to H150, Si23, Si27 and Ga12; Ga12 is bonded to Si145, Si28, Si11 and Si24; Si145 is bonded to H152, H151, C146 and Ga12; H150 is bonded to Si11.", "eV": {"r²SCAN+rVV10": -1.49, "HSE06-D3(BJ)": -1.58, "rev-vdW-DF2": -1.36, "RPBE": -0.84}, "agreement": "The slab's 3 methods with dispersion agree on the sign, and span 0.22 eV, or 15% of r²SCAN+rVV10's value. RPBE, without dispersion, has the same sign as r²SCAN+rVV10."}], "rate_constants": {"about": "log₁₀ of rates in s⁻¹ over one saddle at one site, by harmonic transition-state theory. Each takes its method's energies, and r²SCAN+rVV10's quantum vibrations of the atoms that the zero-point terms cover, with those under 50 cm⁻¹ raised to that. The spread is that of the methods with dispersion. It isn't the whole error, since tunnelling, other paths, anharmonic motion and the other atoms' entropy are left out. None is given where a barrier is too low for the theory, or from a molecule that the method binds by under 3kT. They haven't been checked against measurements, and aren't rates of growth or etching.", "tables": [{"of": "From the gas over the saddle. It's for a free site and an ideal gas at 1 Torr, and holds while adsorbed molecules mostly desorb again. None is given where they would mostly fill the site.", "rates": [{"celsius": 400, "log10_per_second": {"r²SCAN+rVV10": 1.0, "HSE06-D3(BJ)": 1.4, "rev-vdW-DF2": 0.2, "RPBE": -3.4}, "spread_in_decades": 1.2}, {"celsius": 600, "log10_per_second": {"r²SCAN+rVV10": 1.4, "HSE06-D3(BJ)": 1.7, "rev-vdW-DF2": 0.8, "RPBE": -2.0}, "spread_in_decades": 0.9}, {"celsius": 800, "log10_per_second": {"r²SCAN+rVV10": 1.6, "HSE06-D3(BJ)": 1.9, "rev-vdW-DF2": 1.2, "RPBE": -1.1}, "spread_in_decades": 0.7}, {"celsius": 1000, "log10_per_second": {"r²SCAN+rVV10": 1.9, "HSE06-D3(BJ)": 2.1, "rev-vdW-DF2": 1.5, "RPBE": -0.4}, "spread_in_decades": 0.6}]}, {"of": "From the adsorbed complex over the saddle. The molecule can desorb instead, so this doesn't rank gases by how readily they react.", "rates": [{"celsius": 400, "log10_per_second": {"r²SCAN+rVV10": 7.7, "HSE06-D3(BJ)": 7.1, "rev-vdW-DF2": 7.4, "RPBE": null}, "spread_in_decades": 0.6}, {"celsius": 600, "log10_per_second": {"r²SCAN+rVV10": 8.8, "HSE06-D3(BJ)": 8.3, "rev-vdW-DF2": 8.6, "RPBE": null}, "spread_in_decades": 0.5}, {"celsius": 800, "log10_per_second": {"r²SCAN+rVV10": 9.5, "HSE06-D3(BJ)": 9.1, "rev-vdW-DF2": 9.3, "RPBE": null}, "spread_in_decades": 0.4}, {"celsius": 1000, "log10_per_second": {"r²SCAN+rVV10": 10.0, "HSE06-D3(BJ)": 9.6, "rev-vdW-DF2": 9.8, "RPBE": null}, "spread_in_decades": 0.4}]}, {"of": "Backwards from the path's end over the saddle.", "rates": [{"celsius": 400, "log10_per_second": {"r²SCAN+rVV10": 1.8, "HSE06-D3(BJ)": 1.5, "rev-vdW-DF2": 2.1, "RPBE": 1.8}, "spread_in_decades": 0.6}, {"celsius": 600, "log10_per_second": {"r²SCAN+rVV10": 4.4, "HSE06-D3(BJ)": 4.1, "rev-vdW-DF2": 4.6, "RPBE": 4.4}, "spread_in_decades": 0.5}, {"celsius": 800, "log10_per_second": {"r²SCAN+rVV10": 6.0, "HSE06-D3(BJ)": 5.7, "rev-vdW-DF2": 6.1, "RPBE": 6.0}, "spread_in_decades": 0.4}, {"celsius": 1000, "log10_per_second": {"r²SCAN+rVV10": 7.1, "HSE06-D3(BJ)": 6.9, "rev-vdW-DF2": 7.2, "RPBE": 7.1}, "spread_in_decades": 0.3}]}]}, "notes": ["HSE06-D3(BJ)'s values are less sure, since the program warned of the surface before the step, the saddle, the path's end and the adsorbed complex (dispersion reference change)."], "states": {"about": "All of these are r²SCAN+rVV10's, unless a key names another method. An atom's number is its place in the cell, and a bonded neighbour is any atom within about 1.3 times the sum of the covalent radii, which at a saddle can be a mere contact. Energies count from the surface before the step, with any arriving gas far away. An imaginary wavenumber is from DFT's curvature along a direction that the optimiser's model gave, so its size is a lower limit. Stiff vibrations are the harmonic ones above 1300 cm⁻¹, of the atoms around the reacting bonds alone. Bader's charges are left out where their basins were doubtful, and on a slab with covalent bonds between like atoms, where their signs can mislead. Löwdin's are on another scale, and are too positive by the electrons that their orbitals miss, as their mean shows. Atoms' moments are Hirshfeld's. A slab's gap and edges are those of the whole thin slab at its k-points, surface states and underside included, so they aren't the material's own. Those points omit Γ, so they can overstate even the slab's gap, and serve only to compare states. Where a molecule has no bound empty level, its LUMO is a state of its box. The dipole is the whole cell's, and is positive where its positive end is on top.", "in_order": [{"state": "the surface before the step", "is": "a minimum", "bonded_neighbours_Å": {"Si11": "Si23 2.34, Si27 2.34, Ga12 2.39", "Ga12": "Si28 2.38, Si24 2.38, Si11 2.39"}, "loewdin_charges_e": {"Si11": 0.03, "Ga12": 0.08, "mean of all atoms": 0.04}, "moments_muB": {"cell": 1.0, "Si11": 0.57}, "gap_eV": {"r²SCAN+rVV10": 0.55, "HSE06-D3(BJ)": 0.92}, "band_edges_from_the_vacuum_eV": {"r²SCAN+rVV10": {"highest_filled": -5.21, "lowest_empty": -4.65}, "HSE06-D3(BJ)": {"highest_filled": -5.35, "lowest_empty": -4.44}}, "dipole_e_Å": -0.23}, {"state": "the arriving gas", "is": "a molecule of SiCH₆", "lengths_Å": {"Si145–H150": 1.48}, "stiff_vibrations_per_cm": [1457, 1458, 2216, 2217, 2221, 3039, 3117, 3118], "bonded_neighbours_Å": {"Si145": "H152 1.48, H151 1.48, H150 1.48, C146 1.87", "H150": "Si145 1.48"}, "loewdin_charges_e": {"Si145": 0.74, "H150": -0.1, "mean of all atoms": 0.04}, "homo_lumo_gap_eV": {"r²SCAN+rVV10": 8.06, "HSE06-D3(BJ)": 8.33}}, {"state": "the adsorbed complex", "is": "a minimum off the path, the lowest that was found with the gas whole, which may lie at another site", "energy_eV": -0.54, "lengths_Å": {"Si145–H150": 1.53, "H150–Ga12": 1.93, "Si145–Ga12": 3.15}, "stiff_vibrations_per_cm": [1437, 1446, 1932, 2217, 2237, 3029, 3107, 3118], "bonded_neighbours_Å": {"Ga12": "H150 1.93, Si28 2.39, Si24 2.39, Si11 2.41", "Si145": "H151 1.48, H152 1.48, H150 1.53, C146 1.85", "H150": "Si145 1.53, Ga12 1.93"}, "loewdin_charges_e": {"Ga12": 0.01, "Si145": 0.83, "H150": -0.1, "mean of all atoms": 0.04}, "moments_muB": {"cell": 1.0, "Si11": 0.59}, "gap_eV": {"r²SCAN+rVV10": 0.53, "HSE06-D3(BJ)": 0.89}, "dipole_e_Å": 0.11}, {"state": "the path's start", "is": "a minimum", "energy_eV": -0.48, "lengths_Å": {"Si145–Si11": 3.94, "H150–Ga12": 1.91, "Si145–H150": 1.53}}, {"state": "the saddle", "is": "a saddle", "energy_eV": 0.14, "lengths_Å": {"Si145–Si11": 2.75, "H150–Ga12": 1.64, "Si145–H150": 1.78}, "angles_deg": {"H150–Si145–Si11": 88, "Si145–H150–Ga12": 105}, "imaginary_wavenumber_per_cm": 234, "stiff_vibrations_per_cm": [1438, 1449, 1667, 2055, 2158, 3027, 3106, 3121], "bonded_neighbours_Å": {"Si11": "Si23 2.33, Si27 2.34, Si145 2.75, Ga12 2.47", "Ga12": "H150 1.64, Si24 2.39, Si28 2.39, Si11 2.47, Si145 2.72", "Si145": "H151 1.49, H152 1.50, H150 1.78, C146 1.86, Ga12 2.72, Si11 2.75", "H150": "Ga12 1.64, Si145 1.78"}, "loewdin_charges_e": {"Si11": 0.01, "Ga12": -0.05, "Si145": 0.79, "H150": -0.06, "mean of all atoms": 0.04}, "moments_muB": {"cell": 1.0, "Si11": 0.41}, "gap_eV": {"r²SCAN+rVV10": 0.4, "HSE06-D3(BJ)": 0.72}, "dipole_e_Å": 0.03}, {"state": "the path's end", "is": "a minimum", "energy_eV": -1.36, "lengths_Å": {"Si145–Si11": 2.35, "H150–Ga12": 1.55, "Si145–H150": 4.25}, "stiff_vibrations_per_cm": [1450, 1457, 1927, 2166, 2172, 3029, 3109, 3115], "bonded_neighbours_Å": {"Si11": "Si145 2.35, Si23 2.35, Si27 2.36, Ga12 2.46", "Ga12": "H150 1.55, Si28 2.45, Si11 2.46, Si24 2.46", "Si145": "H152 1.49, H151 1.49, C146 1.87, Si11 2.35", "H150": "Ga12 1.55"}, "loewdin_charges_e": {"Si11": -0.03, "Ga12": -0.07, "Si145": 0.61, "H150": -0.07, "mean of all atoms": 0.04}, "moments_muB": {"cell": 1.0, "Si7": 0.49}, "gap_eV": {"r²SCAN+rVV10": 0.52, "HSE06-D3(BJ)": 0.82}, "dipole_e_Å": -0.17}]}, "structures": {"about": "Positions in Å of the reacting groups and the atoms that hold them, with the vacuum along +z. The slab is periodic in its plane, so two bonded atoms may be printed a cell apart. The minima and saddles are r²SCAN+rVV10's.", "the path's start": "Si11 8.22 7.69 14.96; Ga12 10.62 7.69 14.85; Si23 7.76 5.70 13.81; Si24 11.48 5.73 13.78; Si27 7.76 9.67 13.81; Si28 11.48 9.65 13.78; Si145 10.79 7.53 17.95; C146 9.86 9.06 18.41; H147 9.05 9.27 17.71; H148 9.43 8.95 19.41; H149 10.53 9.93 18.42; H150 11.44 7.73 16.57; H151 11.96 7.27 18.81; H152 9.95 6.31 17.83", "the saddle": "Si11 8.28 7.69 14.86; Ga12 10.74 7.69 14.94; Si23 7.77 5.69 13.79; Si24 11.46 5.73 13.77; Si27 7.77 9.71 13.79; Si28 11.43 9.66 13.77; Si145 9.47 7.23 17.30; C146 9.20 8.81 18.25; H147 8.57 9.51 17.70; H148 8.70 8.57 19.19; H149 10.15 9.30 18.47; H150 11.02 7.70 16.56; H151 10.36 6.27 18.01; H152 8.21 6.42 17.20", "the path's end": "Si11 8.29 7.71 15.09; Ga12 10.74 7.69 15.27; Si23 7.75 5.84 13.78; Si24 11.47 5.87 13.79; Si27 7.79 9.63 13.81; Si28 11.44 9.54 13.82; Si145 7.19 7.68 17.17; C146 8.09 8.74 18.42; H147 8.14 9.78 18.08; H148 7.59 8.71 19.38; H149 9.12 8.39 18.55; H150 11.41 7.65 16.67; H151 7.12 6.26 17.62; H152 5.78 8.16 17.00"}, "notes_on_the_results": {"doubts": ["The program warned of the lowest product in HSE06-D3(BJ) (dispersion reference change)."]}, "run_times": ["relaxations with the learned potential PET-MAD and D3(BJ) (144 atoms): 81 s on 8 vCPUs (AMD EPYC).", "r²SCAN+rVV10 relaxation in our DFT code, with the learned potential PET-MAD choosing the steps, 13 runs (144 to 152 atoms): 228 to 2,002 s each on 16 vCPUs (AMD EPYC, Intel Xeon).", "r²SCAN+rVV10 single point in our DFT code, with a search for lower electronic states, 16 runs (144 to 152 atoms): 99 to 632 s each on 16 vCPUs (AMD EPYC, AMD EPYC 9755, Intel Xeon, Intel Xeon 6975P-C).", "search for the step's paths with the learned potential PET-MAD and D3(BJ), 3 runs (152 to 166 atoms): 4,010 to 4,680 s each on 16 vCPUs (AMD EPYC).", "r²SCAN+rVV10 relaxation of a molecule in our DFT code, with the learned potential PET-MAD choosing the steps (8 atoms): 19 s on 8 vCPUs (AMD EPYC).", "r²SCAN+rVV10 single point of a molecule in our DFT code, with a search for lower electronic states (8 atoms): 18 s on 8 vCPUs (AMD EPYC).", "r²SCAN+rVV10 search for saddles and their ends in our DFT code, with the learned potential PET-MAD choosing the steps (152 atoms): 25,512 s on 16 vCPUs (AMD EPYC).", "search for the lowest product with the learned potential PET-MAD and D3(BJ) (152 atoms): 408 s on 16 vCPUs (Intel Xeon).", "rev-vdW-DF2 single point in our DFT code, with a search for lower electronic states, 2 runs (144 to 152 atoms): 156 to 173 s each on 16 vCPUs (AMD EPYC, Intel Xeon).", "RPBE single point in our DFT code, with a search for lower electronic states, 2 runs (144 to 152 atoms): 118 to 153 s each on 16 vCPUs (AMD EPYC, Intel Xeon 6975P-C).", "HSE06-D3(BJ) single point in our DFT code, with a search for lower electronic states (152 atoms): 26 s on one H100.", "rev-vdW-DF2 single point of a molecule in our DFT code, with a search for lower electronic states (8 atoms): 14 s on 8 vCPUs (AMD EPYC).", "RPBE single point of a molecule in our DFT code, with a search for lower electronic states (8 atoms): 9 s on 8 vCPUs (AMD EPYC).", "HSE06-D3(BJ) single point of a molecule in our DFT code, with a search for lower electronic states (8 atoms): 14 s on 8 vCPUs (AMD EPYC).", "HSE06-D3(BJ) single point in our DFT code, with a search for lower electronic states (144 atoms): 24 s on one H200.", "rev-vdW-DF2 single points on 3 structures in our DFT code, with a search for lower electronic states (152 atoms): 336 s on 16 vCPUs (AMD EPYC).", "RPBE single points on 3 structures in our DFT code, with a search for lower electronic states (152 atoms): 522 s on 16 vCPUs (Intel Xeon).", "HSE06-D3(BJ) single points on 3 structures in our DFT code, with a search for lower electronic states (152 atoms): 1,870 s on 16 vCPUs (AMD EPYC).", "r²SCAN+rVV10 force constants by finite differences in our DFT code, 4 runs (144 to 152 atoms): 1,394 to 2,902 s each on 16 vCPUs (AMD EPYC).", "r²SCAN+rVV10 force constants by finite differences in our DFT code (8 atoms): 98 s on 8 vCPUs (AMD EPYC)."]}